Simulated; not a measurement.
{"formula": "CaY2Sn9", "space_group": "P4/mmm", "property": "orbital make-up of the electronic states", "method": {"name": "r²SCAN, with Löwdin's projections of the states", "program": "our DFT code", "known_error": "In our tests on 61 crystals, our DFT code and VASP agreed within 0.05 eV on a centre and 1 point on a share nine times in ten, but another choice of orbitals often changes a share by 10 to 60% of itself, and typically moves a centre by 0.1 eV, or by 0.3 for an early metal's d and 0.7 for a metal's p."}, "notes": ["Our DFT code projects the states on free atoms' orbitals, made orthogonal by Löwdin's method, and our own script averages over energy, so counts and shares are approximate.", "A shell's centre is the mean energy of the middle 80% of its filled states, over all its element's atoms, and its marks are the means around their 10% and 90% points. Its count includes its share of the bonds, so a formally empty shell has one too.", "Energies are from the Fermi level, and states are counted down to −17 eV. A shell may have gaps between its marks, so its centre is a mean and needn't be a level. Weight in a distant band can pull a mark far out, and the centre too.", "Densities of states are of both spins, and are converged to about 5%, except beside narrow peaks and in dips. Those at the Fermi level are averaged over about 0.1 eV, so beside a steep edge they take in its tail.", "The rest of the states lies in shells that aren't named, such as most elements' outer s, or in no orbital, as between the atoms. Most metals' empty p shells aren't projected on, so their neighbours' counts and shares take in part of that weight.", "The empty d shell of Ca is projected on for the shares, and not for the counts.", "The d shells of Ca and Y are wide enough to take in part of the neighbours' states, so their weight in the filled states and at the Fermi level can be too high.", "These states are calculated without spin–orbit coupling, which would split Sn 5p.", "The remaining notes are on the crystal's structure and ground state.", "r²SCAN puts grey tin, the reference for Sn, about 0.1 eV per atom too far below white tin, the metal (against the real difference in Mehl et al., arXiv:2010.07168). So a metal's formation energy can be about 0.1 eV too high for each Sn atom, as our fit to measured intermetallics also finds, with a wide scatter. That changes its energy above the hull only where elemental Sn is a competing phase."], "values": {"filled_shells": {"Y 4d": {"electrons_per_atom": 2.2, "centre_eV": -2.95, "lower_mark_eV": -7.6, "upper_mark_eV": -0.6}, "Sn 5s": {"electrons_per_atom": 1.6, "centre_eV": -7.13, "lower_mark_eV": -10.0, "upper_mark_eV": -2.1}, "Sn 5p": {"electrons_per_atom": 2.6, "centre_eV": -3.21, "lower_mark_eV": -7.9, "upper_mark_eV": -0.8}}, "states_at_the_fermi_level_per_eV_per_atom": 0.54, "mean_states_per_eV_per_atom_in_ranges_from_the_fermi_level": {"−1.5 to 0 eV": 0.42, "−0.3 to 0 eV": 0.4, "0 to 0.3 eV": 0.56, "0 to 1.5 eV": 0.56}, "shares_at_the_fermi_level_percent": {"Sn 5p": 59, "Y 4d": 18, "Sn 5s": 13, "Ca 3d": 4, "the rest": 5}, "states_at_the_fermi_level_per_eV_per_atom_of_its_element": {"Ca 3d": 0.27, "Y 4d": 0.6, "Sn 5s": 0.096, "Sn 5p": 0.42}}, "structure": {"cell": {"a": 4.706, "c": 14.156}, "sites": [["Ca", "1a", 0, 0, 0], ["Y", "2g", 0, 0, 0.3358], ["Sn", "1c", 0.5, 0.5, 0], ["Sn", "2e", 0, 0.5, 0.5], ["Sn", "2h", 0.5, 0.5, 0.3335], ["Sn", "4i", 0, 0.5, 0.1683]], "relaxed_in": "r²SCAN", "starting_structure": "a calculated one from the Alexandria database"}, "ground_state": {"method": "r²SCAN", "program": "our DFT code", "energy_above_hull_meV_per_atom": 68, "magnetic_order": "none"}, "notes_on_the_results": {"notes": ["Within 1.5 eV of the Fermi level the density of states, per eV and atom and averaged over about 0.1 eV, is highest (0.65) at the upper end of that range. Within 1.5 eV of the Fermi level it is lowest (0.26) at −0.45 eV."]}, "run_times": {"this_property": ["Our DFT code, r²SCAN single point with density of states, 2 runs (12 atoms, 192 k-points, 980-point k-mesh for the density of states): 23 to 25 s each on 16 vCPUs (AMD EPYC).", "Of these, the runs added for the analysis of the shells (methods run: r²SCAN) used 6.7 vCPU-minutes.", "Of these, the runs added for the analysis of the Fermi level (methods run: r²SCAN) used 6.1 vCPU-minutes.", "A calculation may also rest on runs that weren't added for it."]}}